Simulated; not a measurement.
{"series": "Ions by the loss of Cp from RuCp(CO)2X, in the gas", "what_changes": "the ligand X", "about": "These values are gathered from the members' own records, and the series may have further members that aren't given here. A pair of members is compared in the methods that have both. The methods disagree on it if two put it in opposite orders, each by more than any stated margin, and it's otherwise too close to tell if one is within that margin. Signs are counted likewise. A percentage is null where the mean size is within the margin. Agreement between methods doesn't show that they're right.", "quantities": [{"quantity": "the threshold at 0 K of dissociative attachment, with the electron on what is lost, in eV", "methods_and_checks": ["A threshold is the least energy that an electron has to bring for the parts at rest, with no barrier or resonance calculated, and a negative one means that the step gives out energy. Single points in PySCF, in a triple-zeta basis with diffuse functions (quadruple zeta for CCSD(T)), on ωB97X-D3(BJ) structures, with a shared spin–orbit shift and, unless the value is vertical, zero-point energy. A member may never have been made. Each ion has the lowest form that any start reached. Other isomers weren't searched for, and may lie lower. Thresholds of attachment aren't checked against measurements."], "members": [{"member": "e⁻ + RuCpH(CO)2 → RuH(CO)2 + Cp⁻ (X = H)", "ωB97M-V": 2.74, "PBE0-D3(BJ)": 2.75, "r²SCAN-D4": 2.8, "B2GP-PLYP-D3(BJ)": 3.16}, {"member": "e⁻ + RuCpMe(CO)2 → RuMe(CO)2 + Cp⁻ (X = Me)", "ωB97M-V": 2.41, "PBE0-D3(BJ)": 2.37, "r²SCAN-D4": 2.37, "B2GP-PLYP-D3(BJ)": 2.78}, {"member": "e⁻ + RuCpEt(CO)2 → RuEt(CO)2 + Cp⁻ (X = Et)", "note": "RuEt(CO)2 has 1 further Ru–H contact at a bonding distance (1.87 Å).", "ωB97M-V": 1.96, "PBE0-D3(BJ)": 1.91, "r²SCAN-D4": 1.94, "B2GP-PLYP-D3(BJ)": 2.3}, {"member": "e⁻ + RuCp(SiH3)(CO)2 → Ru(SiH3)(CO)2 + Cp⁻ (X = SiH3, silyl)", "ωB97M-V": 2.82, "PBE0-D3(BJ)": 2.81, "r²SCAN-D4": 2.81, "B2GP-PLYP-D3(BJ)": 3.22}, {"member": "e⁻ + RuCpCl(CO)2 → RuCl(CO)2 + Cp⁻ (X = Cl)", "ωB97M-V": 1.72, "PBE0-D3(BJ)": 1.59, "r²SCAN-D4": 1.54, "B2GP-PLYP-D3(BJ)": 1.93}], "agreement": {"margin": 0.05, "all methods": {"on_each_member's_sign": {"agree": 5, "disagree": 0}, "on_each_pair's_order": {"agree": 9, "disagree": 0, "too_close_to_tell": 1}}, "PBE0-D3(BJ) against ωB97M-V": {"on_each_member's_sign": {"agree": 5, "disagree": 0}, "on_each_pair's_order": {"agree": 10, "disagree": 0}, "mean_difference": -0.044, "mean_absolute_difference_as_percent_of_the_mean_size": 2.1, "mean_absolute_difference_in_changes_between_members_as_percent_of_their_mean_size": 10.7}, "r²SCAN-D4 against ωB97M-V": {"on_each_member's_sign": {"agree": 5, "disagree": 0}, "on_each_pair's_order": {"agree": 9, "disagree": 0, "too_close_to_tell": 1}, "mean_difference": -0.038, "mean_absolute_difference_as_percent_of_the_mean_size": 2.7, "mean_absolute_difference_in_changes_between_members_as_percent_of_their_mean_size": 17.1}, "B2GP-PLYP-D3(BJ) against ωB97M-V": {"on_each_member's_sign": {"agree": 5, "disagree": 0}, "on_each_pair's_order": {"agree": 10, "disagree": 0}, "mean_difference": 0.348, "mean_absolute_difference_as_percent_of_the_mean_size": 14.9, "mean_absolute_difference_in_changes_between_members_as_percent_of_their_mean_size": 16.1}}}, {"quantity": "the threshold at 0 K of dissociative ionisation, in eV", "methods_and_checks": ["A threshold is the least energy that an electron has to bring for the parts at rest, with no barrier or resonance calculated, and a negative one means that the step gives out energy. Single points in PySCF, in a triple-zeta basis with diffuse functions (quadruple zeta for CCSD(T)), on ωB97X-D3(BJ) structures, with a shared spin–orbit shift and, unless the value is vertical, zero-point energy. A member may never have been made. Each ion has the lowest form that any start reached. Other isomers weren't searched for, and may lie lower. The check that follows covers only the members that are marked as within it. On 16 measured thresholds of dissociative ionisation (of halomethanes, three hydrides and three carbonyls), ωB97M-V is off by a mean of 0.25 eV (2.1%), which passes the limit of 3% that was set beforehand, as do its trends."], "members": [{"member": "e⁻ + RuCpH(CO)2 → RuH(CO)2⁺ + Cp + 2 e⁻ (X = H)", "ωB97M-V": 11.86, "PBE0-D3(BJ)": 11.92, "r²SCAN-D4": 11.94, "B2GP-PLYP-D3(BJ)": 12.41}, {"member": "e⁻ + RuCpMe(CO)2 → RuMe(CO)2⁺ + Cp + 2 e⁻ (X = Me)", "ωB97M-V": 11.32, "PBE0-D3(BJ)": 11.3, "r²SCAN-D4": 11.27, "B2GP-PLYP-D3(BJ)": 11.77}, {"member": "e⁻ + RuCpEt(CO)2 → RuEt(CO)2⁺ + Cp + 2 e⁻ (X = Et)", "ωB97M-V": 10.73, "PBE0-D3(BJ)": 10.7, "r²SCAN-D4": 10.7, "B2GP-PLYP-D3(BJ)": 11.14}, {"member": "e⁻ + RuCp(SiH3)(CO)2 → Ru(SiH3)(CO)2⁺ (rearranged) + Cp + 2 e⁻ (X = SiH3, silyl)", "note": "Ru(SiH3)(CO)2⁺ has 1 stretched or broken Si–H bond (2.32 Å) and 1 new Ru–H contact at a bonding distance (1.55 Å). So this value isn't comparable with an intact ion's.", "ωB97M-V": 11.57, "PBE0-D3(BJ)": 11.69, "r²SCAN-D4": 11.64, "B2GP-PLYP-D3(BJ)": 11.94}], "agreement": {"margin": 0.05, "all methods": {"on_each_member's_sign": {"agree": 4, "disagree": 0}, "on_each_pair's_order": {"agree": 6, "disagree": 0}}, "PBE0-D3(BJ) against ωB97M-V": {"on_each_member's_sign": {"agree": 4, "disagree": 0}, "on_each_pair's_order": {"agree": 6, "disagree": 0}, "mean_difference": 0.0325, "mean_absolute_difference_as_percent_of_the_mean_size": 0.5, "mean_absolute_difference_in_changes_between_members_as_percent_of_their_mean_size": 14.6}, "r²SCAN-D4 against ωB97M-V": {"on_each_member's_sign": {"agree": 4, "disagree": 0}, "on_each_pair's_order": {"agree": 6, "disagree": 0}, "mean_difference": 0.0175, "mean_absolute_difference_as_percent_of_the_mean_size": 0.5, "mean_absolute_difference_in_changes_between_members_as_percent_of_their_mean_size": 13.5}, "B2GP-PLYP-D3(BJ) against ωB97M-V": {"on_each_member's_sign": {"agree": 4, "disagree": 0}, "on_each_pair's_order": {"agree": 6, "disagree": 0}, "mean_difference": 0.445, "mean_absolute_difference_as_percent_of_the_mean_size": 3.9, "mean_absolute_difference_in_changes_between_members_as_percent_of_their_mean_size": 15.9}}}, {"quantity": "the threshold at 0 K of dissociative attachment, with the electron on what remains, in eV", "methods_and_checks": ["A threshold is the least energy that an electron has to bring for the parts at rest, with no barrier or resonance calculated, and a negative one means that the step gives out energy. Single points in PySCF, in a triple-zeta basis with diffuse functions (quadruple zeta for CCSD(T)), on ωB97X-D3(BJ) structures, with a shared spin–orbit shift and, unless the value is vertical, zero-point energy. A member may never have been made. Each ion has the lowest form that any start reached. Other isomers weren't searched for, and may lie lower. Thresholds of attachment aren't checked against measurements."], "members": [{"member": "e⁻ + RuCpH(CO)2 → RuH(CO)2⁻ + Cp (X = H)", "ωB97M-V": 2.99, "PBE0-D3(BJ)": 2.81, "r²SCAN-D4": 2.65, "B2GP-PLYP-D3(BJ)": 2.8}, {"member": "e⁻ + RuCpMe(CO)2 → RuMe(CO)2⁻ + Cp (X = Me)", "ωB97M-V": 2.43, "PBE0-D3(BJ)": 2.23, "r²SCAN-D4": 2.08, "B2GP-PLYP-D3(BJ)": 2.21}, {"member": "e⁻ + RuCpEt(CO)2 → RuEt(CO)2⁻ + Cp (X = Et)", "ωB97M-V": 2.24, "PBE0-D3(BJ)": 2.03, "r²SCAN-D4": 1.87, "B2GP-PLYP-D3(BJ)": 1.98}, {"member": "e⁻ + RuCp(SiH3)(CO)2 → Ru(SiH3)(CO)2⁻ (rearranged) + Cp (X = SiH3, silyl)", "note": "Ru(SiH3)(CO)2⁻ has 1 new Ru–H contact at a bonding distance (1.91 Å). So this value isn't comparable with an intact ion's. The methods disagree on the form of Ru(SiH3)(CO)2⁻: another is lower in B2GP-PLYP-D3(BJ), by up to 0.13 eV.", "ωB97M-V": 2.72, "PBE0-D3(BJ)": 2.51, "r²SCAN-D4": 2.34, "B2GP-PLYP-D3(BJ)": 2.67}], "agreement": {"margin": 0.05, "all methods": {"on_each_member's_sign": {"agree": 4, "disagree": 0}, "on_each_pair's_order": {"agree": 6, "disagree": 0}}, "PBE0-D3(BJ) against ωB97M-V": {"on_each_member's_sign": {"agree": 4, "disagree": 0}, "on_each_pair's_order": {"agree": 6, "disagree": 0}, "mean_difference": -0.2, "mean_absolute_difference_as_percent_of_the_mean_size": 7.7, "mean_absolute_difference_in_changes_between_members_as_percent_of_their_mean_size": 3.9}, "r²SCAN-D4 against ωB97M-V": {"on_each_member's_sign": {"agree": 4, "disagree": 0}, "on_each_pair's_order": {"agree": 6, "disagree": 0}, "mean_difference": -0.36, "mean_absolute_difference_as_percent_of_the_mean_size": 13.9, "mean_absolute_difference_in_changes_between_members_as_percent_of_their_mean_size": 5.5}, "B2GP-PLYP-D3(BJ) against ωB97M-V": {"on_each_member's_sign": {"agree": 4, "disagree": 0}, "on_each_pair's_order": {"agree": 6, "disagree": 0}, "mean_difference": -0.18, "mean_absolute_difference_as_percent_of_the_mean_size": 6.9, "mean_absolute_difference_in_changes_between_members_as_percent_of_their_mean_size": 26.0}}}]}